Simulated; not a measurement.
{"formula": "CuV2S4", "space_group": "Fd-3m", "property": "relaxed structure and ground state", "method": {"name": "r²SCAN", "program": "dft", "in_general": "The crystal is relaxed with density functional theory in a plane-wave PAW code, using r²SCAN, a meta-GGA functional, with spin. DFT starts from a learned potential's guess (PET-MAD or PET-OMat) where that lies near the starting structure, and from the starting structure too where the guess goes far. A few collinear magnetic orders are tried wherever a moment survives, and the relaxation keeps the starting symmetry unless such an order lowers it. All this is at 0 K, for perfectly ordered crystals, without zero-point energy, spin–orbit coupling, a Hubbard U or long-range dispersion forces.", "caveats": ["In our tests r²SCAN made most magnetic metals' net moments too large, a few by over half. A weak moment can be several times too large, and even a large one may not be real.", "The ground state's runs didn't search the filling of the open d or f shell, so a state of lower energy, perhaps with a gap, may have been missed."]}, "notes": ["In our tests r²SCAN made most magnetic metals' net moments too large, a few by over half. A weak moment can be several times too large, and even a large one may not be real."], "caution": "Some of these results are doubtful; see the notes after them.", "structure": {"origin_choice": 2, "cell": {"a": 9.857}, "sites": [["Cu", "8a", 0.125, 0.125, 0.125], ["V", "16d", 0.5, 0.5, 0.5], ["S", "32e", 0.2557, 0.2557, 0.2557]], "relaxed_in": "r²SCAN", "starting_structure": "a calculated one from the Materials Project", "before_relaxation": {"space_group": "Fd-3m", "origin_choice": 2, "cell": {"a": 9.872}, "sites": [["Cu", "8a", 0.125, 0.125, 0.125], ["V", "16d", 0.5, 0.5, 0.5], ["S", "32e", 0.2561, 0.2561, 0.2561]]}}, "values": {"volume_Å3_per_atom": 17.1, "density_g_per_cm3": 4.07, "formation_energy_eV_per_atom": -0.996, "cohesive_energy_eV_per_atom": 4.58, "band_gap_eV": 0.0, "magnetic_order": "ferromagnetic", "net_spin_moment_μB_per_formula_unit": 3.0, "largest_atomic_spin_moment_μB": 1.47}, "notes_on_the_results": {"notes": ["Relaxed CuV₂S₄: space group Fd-3m, 14 atoms in the primitive cell, 17.10 Å³ per atom, 4.07 g/cm³", "Neighbours: Cu has 4 S at 2.23 Å [CuS₄ tetrahedron]. V has 6 S at 2.41 Å [VS₆ octahedron]. S has 1 Cu at 2.23 Å and 3 V at 2.41 Å. The shortest V–V distance is 3.49 Å.", "Formation energy: −0.996 eV per atom, from fcc Cu (space group Fm-3m), bcc V (space group Im-3m) and orthorhombic S₈ (space group Fddd).", "Magnetism: ferromagnetic, with a net moment of 3.00 μB per formula unit (μ₀M = 0.292 T). The moments within atomic spheres, whose radii are about 0.4 of each atom's shortest bond and so grow with it, are Cu −0.12, V 1.47, S −0.08 μB.", "This is the lowest state found from six collinear starts. On the structure relaxed from parallel spins, rougher runs with fewer k-points give the states these energies in meV per V, by the share of V–V pairs that are opposed: parallel, 0; 2/3 at 3.49 Å and 2/3 at 6.04 Å, +17.2; 1/4 at 3.49 Å and half at 6.04 Å, +26; 1/3 at 3.49 Å and 2/3 at 6.04 Å, +29. With each relaxed and with the full k-points, the best other state lies 12.9 meV per V higher. The list leaves out further states, from +40 up.", "The V ions lie on a symmetry axis with their d level partly filled, and no run started from a Jahn–Teller distortion that alternates from ion to ion. So r²SCAN could have missed a gap that needs such a distortion, or an order of the orbitals or charges.", "Band gap (r²SCAN): none, so it is a metal. The density of states at the Fermi level, averaged over about 0.1 eV, is 0.53 per eV per atom. Its spin polarisation is 99%, in favour of the majority spin. It is on the verge of being a half-metal, and isn't counted as one: the minority spin has a gap of 0.37 eV, with the Fermi level within 0.05 eV of its lower edge."]}, "run_times": {"this_calculation": ["r²SCAN single point, 6 runs (14 atoms): from 6 s (5×5×5 k-mesh, light settings) to 23 s (5×5×5 k-mesh, spin-polarised, light settings) on 4 vCPUs, summing to 72 s.", "r²SCAN single point, 4 runs (spin-polarised): from 18 s (14 atoms, 7×7×7 k-mesh) to 36 s (28 atoms, 64 k-points, light settings) on 16 vCPUs, summing to 1.9 min.", "r²SCAN relaxation, 2 runs (14 atoms, 6×6×6 k-mesh, spin-polarised, 5 steps): 16 to 28 s each on 16 vCPUs.", "r²SCAN single point with band energies (14 atoms, 7×7×7 k-mesh, bands at 45 k-points, spin-polarised): 19 s on 16 vCPUs (AMD EPYC).", "r²SCAN single point with band energies (14 atoms, 7×7×7 k-mesh, bands at 2 k-points, spin-polarised): 15 s on 4 vCPUs (AMD EPYC).", "Together these used 53 vCPU-minutes."]}}